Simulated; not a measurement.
{"material": "amorphous B₅₁Zr₂₅Y₂₄ oxide", "family": "silicate glasses and oxynitrides", "design": {"base": "B", "second": "Zr", "second_percent": 25, "third": "Y", "third_percent": 24, "fourth": null, "fourth_percent": 0, "nitrogen": 0}, "nominal_atomic_percent": {"B": 19.43, "O": 61.9, "Y": 9.14, "Zr": 9.52}, "method": "One cell of this glass, which learned potentials quenched from the melt and DFT then relaxed. One cell's values scatter about the glass's. Springs kept the hot anions from pairing. So fast a quench leaves more disorder than a real glass has, and the composition may really crystallise or unmix. VASP then calculated the cells in r²SCAN+rVV10 at one k-point, without spin. A cell counts as relaxed if no force is over 0.15 eV/Å. A learned potential proposes how the ions follow a strain or a field, and directions in which it slides are pinned. That can leave one cell's modulus a fifth too high. The moduli are Voigt's averages, an upper bound. Neighbours are counted within 1.32 times the cation's usual distance to its three nearest anions, and their means are over the cations. The mean bond length averages each kind of bond's median. The formation energy is from the elements' crystals and molecules, whose runs had their own cutoff and k-meshes, with no correction. The electrons' responses are plain r²SCAN's. The spectrum is of independent electrons on a finer mesh, with the empty bands raised by HSE06's shift. Tauc's line is fitted where α is 30,000 to 200,000 per cm, and no gap is given where it ends well below the cells' lowest transitions. The index is at 633 nm, from ε∞ in a finite field, with that spectrum's dispersion.", "check_against_measurements": {"summary": "Against measurements on dense films and bulk glasses of oxides and oxynitrides, this method's mean error, and its root-mean-square error in a change, were: density 1% low and 5% (45 cases); Young's modulus 18% low and 21% (29 cases); index 1% high and 3% (34 cases); dielectric constant κ 3% low and 37% (76 cases); Tauc gap 13% low and 23% (31 cases, and 1 with no value). Over amorphous materials of all sorts, they were 1% high and 2% for 50 bond lengths, and 1% high and 13% for 53 coordination numbers. No formation energy or thermal conductivity was compared.", "properties": {"density": {"bar": "met", "least_change_taken_as_resolved": "12%"}, "Young's modulus": {"bar": "missed, with an error in a change of 21% (23% among films), against a bar of 11% and 64% for predicting no change", "least_change_taken_as_resolved": "26%"}, "refractive index": {"bar": "missed, with an error in a change of 4.1% among films, against a bar of 3.5% and 19% for predicting no change", "least_change_taken_as_resolved": "7%"}, "dielectric constant κ": {"bar": "missed, with an error in a change of 37% (45% among films), against a bar of 15% and 90% for predicting no change", "least_change_taken_as_resolved": "57%"}, "Tauc gap": {"bar": "missed, with an error in a change of 23%, against a bar of 9% and 39% for predicting no change", "least_change_taken_as_resolved": "26%"}, "mean bond length": {"bar": "missed, with an error in a change of 2.7% among films, against a bar of 2% and 22% for predicting no change", "least_change_taken_as_resolved": "4%"}, "mean coordination number": {"bar": "missed, with an error in a change of 13% (15% among films), against a bar of 10% and 69% for predicting no change", "least_change_taken_as_resolved": "17%"}}}, "atoms_in_the_cell": {"B": 19, "O": 62, "Y": 9, "Zr": 10}, "density_g_per_cm3": 4.199, "youngs_modulus_gpa": 97.51, "mean_coordination": 5.053, "mean_bond_length_angstrom": 1.973, "formation_energy_ev_per_atom": -3.204, "bulk_modulus_gpa": 75.984, "shear_modulus_gpa": 37.909, "failures": [], "structure_from_the_learned_potential": {"cubic_cell_side_angstrom": 10.493, "positions_angstrom": {"B": [[7.715, 1.73, 5.502], [1.885, 3.864, 6.968], [0.776, 9.923, 7.796], [4.401, 4.676, 4.271], [3.577, 2.434, 3.641], [0.54, 0.675, 4.787], [9.947, 9.167, 4.035], [1.569, 8.182, 3.439], [1.149, 2.198, 2.756], [5.221, 3.304, 8.986], [0.746, 4.458, 1.499], [6.605, 7.262, 8.269], [3.522, 6.721, 2.94], [2.764, 6.027, 6.716], [9.161, 3.084, 10.315], [8.969, 8.685, 0.65], [6.597, 5.021, 2.37], [4.97, 1.766, 0.284], [2.081, 1.082, 6.789]], "O": [[1.164, 3.664, 5.839], [2.512, 9.446, 10.199], [1.486, 6.345, 6.375], [0.598, 5.715, 1.974], [2.863, 7.027, 9.357], [10.03, 9.496, 8.063], [0.234, 1.371, 3.651], [5.165, 5.448, 5.105], [1.963, 9.112, 2.569], [8.068, 9.767, 0.616], [10.263, 9.125, 0.71], [6.672, 0.807, 5.575], [1.677, 8.966, 7.386], [9.31, 5.742, 7.357], [1.162, 0.763, 7.844], [6.995, 7.755, 4.616], [2.335, 7.106, 3.808], [1.344, 3.47, 8.128], [7.605, 5.519, 3.251], [3.581, 5.251, 3.351], [8.27, 1.654, 2.263], [5.537, 2.899, 7.691], [2.287, 2.793, 3.394], [8.472, 7.44, 0.829], [3.263, 6.79, 1.56], [9.527, 4.768, 4.676], [0.022, 6.904, 9.391], [6.507, 3.665, 2.375], [1.252, 1.354, 1.613], [3.803, 6.898, 6.814], [9.157, 7.85, 6.039], [6.647, 5.931, 8.893], [8.986, 3.589, 9.062], [1.318, 4.051, 0.386], [9.034, 9.515, 3.138], [3.303, 1.471, 7.091], [3.622, 1.715, 0.3], [7.603, 2.579, 4.453], [8.79, 1.614, 6.316], [8.828, 3.99, 0.838], [6.05, 5.913, 1.545], [6.463, 6.949, 6.833], [5.728, 2.61, 10.028], [7.669, 8.171, 8.587], [5.378, 7.906, 8.797], [1.648, 0.97, 5.499], [0.281, 8.069, 3.944], [7.325, 4.488, 6.415], [3.078, 4.673, 6.853], [4.674, 10.385, 8.988], [5.353, 8.621, 0.759], [6.124, 9.951, 3.196], [4.382, 3.299, 4.402], [4.575, 4.48, 9.082], [7.002, 0.27, 8.175], [9.785, 1.863, 0.004], [10.258, 10.066, 5.112], [4.158, 1.312, 3.182], [4.62, 7.553, 3.398], [0.296, 3.457, 2.519], [4.683, 9.453, 6.415], [5.693, 0.848, 1.015]], "Y": [[1.201, 5.116, 4.142], [6.804, 8.02, 2.409], [4.672, 6.338, 10.408], [3.695, 10.107, 1.478], [9.627, 3.605, 6.948], [8.316, 9.798, 6.732], [1.623, 2.166, 9.938], [1.441, 7.541, 0.504], [8.696, 5.767, 9.754]], "Zr": [[6.448, 9.552, 9.764], [8.619, 3.673, 2.994], [8.109, 6.159, 5.468], [3.441, 8.725, 8.51], [5.561, 4.969, 7.14], [0.047, 7.359, 7.471], [5.259, 0.768, 7.217], [6.313, 1.305, 3.055], [5.123, 7.787, 5.333], [9.753, 0.498, 1.641]]}}, "structure_relaxed_by_dft": {"cubic_cell_side_angstrom": 10.479, "positions_angstrom": {"B": [[7.729, 1.736, 5.502], [1.931, 3.875, 6.976], [0.784, 9.936, 7.775], [4.4, 4.684, 4.282], [3.574, 2.441, 3.654], [0.526, 0.647, 4.772], [9.9, 9.099, 4.059], [1.543, 8.153, 3.464], [1.147, 2.188, 2.754], [5.228, 3.306, 8.994], [0.727, 4.449, 1.49], [6.598, 7.298, 8.243], [3.518, 6.707, 2.926], [2.768, 6.065, 6.709], [9.148, 3.05, 10.296], [8.955, 8.64, 0.638], [6.563, 4.977, 2.356], [4.979, 1.741, 0.293], [2.09, 1.109, 6.75]], "O": [[1.205, 3.667, 5.844], [2.517, 9.426, 10.201], [1.475, 6.345, 6.372], [0.577, 5.707, 1.976], [2.858, 7.015, 9.308], [10.023, 9.507, 8.041], [0.217, 1.349, 3.637], [5.154, 5.475, 5.111], [1.921, 9.136, 2.638], [8.05, 9.724, 0.626], [10.251, 9.085, 0.697], [6.674, 0.821, 5.568], [1.685, 8.976, 7.36], [9.282, 5.74, 7.338], [1.192, 0.786, 7.825], [6.997, 7.731, 4.586], [2.329, 7.075, 3.796], [1.395, 3.478, 8.138], [7.575, 5.474, 3.246], [3.597, 5.24, 3.333], [8.262, 1.614, 2.258], [5.529, 2.912, 7.687], [2.278, 2.792, 3.407], [8.46, 7.392, 0.818], [3.247, 6.795, 1.547], [9.517, 4.742, 4.668], [0.008, 6.889, 9.369], [6.467, 3.62, 2.372], [1.268, 1.342, 1.611], [3.785, 6.964, 6.785], [9.132, 7.844, 6.02], [6.622, 5.96, 8.876], [8.982, 3.561, 9.04], [1.285, 4.048, 0.367], [9.008, 9.456, 3.139], [3.311, 1.534, 7.019], [3.63, 1.715, 0.334], [7.622, 2.573, 4.442], [8.807, 1.611, 6.313], [8.797, 3.955, 0.836], [6.031, 5.879, 1.529], [6.453, 6.976, 6.812], [5.737, 2.586, 10.02], [7.676, 8.191, 8.568], [5.379, 7.957, 8.763], [1.64, 0.948, 5.474], [0.258, 8.001, 3.967], [7.302, 4.471, 6.411], [3.11, 4.714, 6.852], [4.639, 10.424, 8.963], [5.336, 8.595, 0.75], [6.086, 9.905, 3.222], [4.368, 3.306, 4.435], [4.585, 4.483, 9.105], [6.993, 0.302, 8.179], [9.776, 1.829, 0.007], [10.233, 10.027, 5.111], [4.165, 1.324, 3.185], [4.601, 7.557, 3.376], [0.29, 3.442, 2.512], [4.69, 9.485, 6.394], [5.698, 0.794, 1.003]], "Y": [[1.193, 5.108, 4.145], [6.799, 7.994, 2.388], [4.677, 6.372, 10.393], [3.676, 10.063, 1.529], [9.648, 3.601, 6.946], [8.284, 9.786, 6.743], [1.653, 2.156, 9.933], [1.428, 7.502, 0.483], [8.674, 5.737, 9.721]], "Zr": [[6.426, 9.592, 9.766], [8.61, 3.654, 2.981], [8.087, 6.142, 5.451], [3.435, 8.732, 8.483], [5.557, 4.985, 7.153], [0.039, 7.367, 7.457], [5.248, 0.808, 7.205], [6.317, 1.278, 3.066], [5.128, 7.828, 5.301], [9.758, 0.468, 1.639]]}}, "run_times": ["melt and quench on the learned potential PET-MAD-S 1.6 (with VASP's single points, to correct its pressure), 6 runs (97 to 100 atoms): 5,645 to 7,369 s each on 4 vCPUs (AMD EPYC).", "r²SCAN+rVV10 relaxation in VASP, 6 runs (97 to 100 atoms): 272 to 1,552 s each on 16 vCPUs (AMD EPYC).", "r²SCAN response to a field in VASP, 4 runs (97 to 100 atoms): 928 to 1,736 s each on 16 vCPUs (AMD EPYC, Intel Xeon).", "r²SCAN+rVV10 force constants in VASP, 4 runs (97 to 100 atoms): 486 to 904 s each on 16 vCPUs (AMD EPYC).", "r²SCAN+rVV10 elastic constants in VASP, 5 runs (97 to 100 atoms): 769 to 1,232 s each on 16 vCPUs (AMD EPYC).", "HSE06 levels in VASP, 4 runs (97 to 100 atoms): 147 to 348 s each on 16 vCPUs (AMD EPYC, Intel Xeon).", "r²SCAN optical spectrum in VASP, 4 runs (97 to 100 atoms): 496 to 1,008 s each on 16 vCPUs (AMD EPYC).", "r²SCAN+rVV10 elastic constants in VASP, with no result: 1,916 s on 16 vCPUs (AMD EPYC)."]}